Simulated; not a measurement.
{"formula": "Ba2Mg4InGa3", "space_group": "P-4m2", "property": "electric field gradients and quadrupole couplings", "method": {"name": "r²SCAN", "program": "dft", "known_error": "In our tests on 74 crystals, 83 quadrupole couplings of various elements lay typically 10% from the measured ones, and within 25% four times in five, though small ones can be far off."}, "notes": ["The gradients are for atoms at rest. Vzz is the tensor's principal value of largest size. A coupling is the size of eQVzz/h, for the isotope's tabulated quadrupole moment Q (Stone, IAEA, INDC(NDS)-0833, 2021). A site's number counts its element's sites in the structure's order.", "Spin–orbit coupling is left out, which can move the gradients at and beside In. In our tests it moved some heavy elements' by next to nothing, and Bi's in Bi₂Se₃ by over half."], "caution": "Some of these results are doubtful; see the notes after them.", "structure": {"cell": {"a": 4.773, "c": 11.823}, "sites": [["Ba", "2g", 0, 0.5, 0.2462], ["Mg", "1a", 0, 0, 0], ["Mg", "1b", 0.5, 0.5, 0], ["Mg", "2g", 0, 0.5, 0.6377], ["In", "1c", 0.5, 0.5, 0.5], ["Ga", "1d", 0, 0, 0.5], ["Ga", "2g", 0, 0.5, 0.8718]], "relaxed_in": "r²SCAN", "starting_structure": "a calculated one from the Alexandria database"}, "values": {"sites": {"Ba": {"Vzz_1e21_V_per_m2": 3.39, "asymmetry": 0.2, "isotope": "137Ba", "quadrupole_coupling_size_MHz": 19.3, "highest_NQR_line_MHz": 9.74}, "Mg1": {"Vzz_1e21_V_per_m2": 0.2, "asymmetry": 0.0, "isotope": "25Mg", "quadrupole_coupling_size_MHz": 0.939, "highest_NQR_line_MHz": 0.282}, "Mg2": {"Vzz_1e21_V_per_m2": 0.22, "asymmetry": 0.0, "isotope": "25Mg", "quadrupole_coupling_size_MHz": 1.05, "highest_NQR_line_MHz": 0.315}, "Mg3": {"Vzz_1e21_V_per_m2": 0.31, "asymmetry": 0.8, "isotope": "25Mg", "quadrupole_coupling_size_MHz": 1.47, "highest_NQR_line_MHz": 0.402}, "In": {"Vzz_1e21_V_per_m2": -13.5, "asymmetry": 0.0, "isotope": "115In", "quadrupole_coupling_size_MHz": 252, "highest_NQR_line_MHz": 41.9}, "Ga1": {"Vzz_1e21_V_per_m2": -6.82, "asymmetry": 0.0, "Vzz_axis": "along c", "isotope": "69Ga", "quadrupole_coupling_size_MHz": 28.2, "highest_NQR_line_MHz": 14.1}, "Ga2": {"Vzz_1e21_V_per_m2": 0.83, "asymmetry": 0.02, "Vzz_axis": "along c (towards a neighbouring Mg)", "isotope": "69Ga", "quadrupole_coupling_size_MHz": 3.44, "highest_NQR_line_MHz": 1.72}}}, "ground_state": {"method": "r²SCAN", "program": "dft", "energy_above_hull_meV_per_atom": 71, "magnetic_order": "none"}, "notes_on_the_results": {"notes": ["At Ga2, a coarser mesh of k-points changes the gradient by 12%.", "By Löwdin's projections, Ga1's p orbital along the axis of Vzz holds 1.03 electrons, and the two across it 0.76 each on average; Ga2's p orbital along the axis of Vzz holds 1.05 electrons, and the two across it 1.04 each on average. These counts move charge from anions to cations, so they compare only between sites with like neighbours, and to about 0.03 electron. In our tests such counts followed large changes of a gradient, but not always those of about 10%.", "At Ba, Mg1, Mg2, Mg3 and In, a coarser mesh of k-points may change the gradient by up to a quarter, or by 0.04 × 10²¹ V/m² where it is small."]}, "run_times": {"this_property": ["r²SCAN single point with electric field gradients, 2 runs (10 atoms): 18 s (726 k-points) and 24 s (1,440 k-points) on 16 vCPUs (AMD EPYC).", "r²SCAN single point (10 atoms, 384 k-points): 46 s on 4 vCPUs (AMD EPYC).", "Together these used 14 vCPU-minutes."]}}